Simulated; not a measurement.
{"formula": "Na2AgNiO4", "space_group": "P2/m", "property": "Bader charges", "method": {"name": "r²SCAN+U (U = 2.4 eV on Ni), with Bader's analysis of the density", "program": "our DFT code", "known_error": "In our tests on over 100 crystals, our DFT code's and VASP's mean charges of an element differed by 0.01 e in the median, and by about 0.3 e at most, in perchlorates, where our DFT code's match a calculation with all the electrons."}, "notes": ["Sites are numbered by element in the order of the structure's list, and are given only where an element's atoms differ by 0.05 e or more.", "A Bader charge is not an oxidation state: in a salt it's usually smaller, and in an alloy it also counts how the atoms share the space.", "Our own script averages the atoms' charges, and gives any maximum of the density on a bond between two like atoms of a non-metal or metalloid to those atoms.", "The remaining notes are on the crystal's structure and ground state.", "In our tests on oxides, the gap in r²SCAN with a U missed measured ones by 0.5 eV on average, and was about as often too wide as too narrow.", "r²SCAN+U can choose the wrong magnetic order, or give one to a crystal that really has none."], "caution": "The crystal's structure or ground state is in some doubt; see the notes after the results.", "structure": {"cell": {"a": 5.791, "b": 2.919, "c": 5.973, "beta": 116.26}, "sites": [["Na", "1a", 0, 0, 0], ["Na", "1f", 0, 0.5, 0.5], ["Ag", "1e", 0.5, 0.5, 0], ["Ni", "1g", 0.5, 0, 0.5], ["O", "2m", 0.308, 0, 0.7596], ["O", "2n", 0.2798, 0.5, 0.3171]], "relaxed_in": "r²SCAN+U (U = 2.4 eV on Ni)", "starting_structure": "a calculated one from the Alexandria database"}, "values": {"mean_charges_e": {"Na": 0.87, "Ag": 1.15, "Ni": 1.43, "O": -1.08}, "charges_of_unlike_sites_e": {"O1": -1.0, "O2": -1.15}, "mean_basin_volumes_Å3": {"Na": 7.8, "Ag": 14.1, "Ni": 8.3, "O": 13.1}}, "ground_state": {"method": "r²SCAN+U", "program": "our DFT code", "energy_above_hull_meV_per_atom": 79, "magnetic_order": "ferromagnetic", "kind_of_order_is_decided_in_this_method": false}, "notes_on_the_results": {"notes": ["The remaining notes are on the crystal's structure and ground state.", "The magnetic order is undecided, since the lowest states are too close to rank with confidence.", "The gap depends on the order: in r²SCAN+U and on the same k-points, another state, with opposed spins and no net moment, has a gap that is 0.11 eV wider."]}, "run_times": {"this_property": ["Our DFT code, r²SCAN+U single point with Bader charges (8 atoms, 420 k-points, spin-polarised): 17 s on 16 vCPUs (Intel Xeon)."]}}